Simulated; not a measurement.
{"formula": "SnP4O12", "space_group": "C2/c", "property": "Bader charges", "method": {"name": "r²SCAN, with Bader's analysis of the density", "program": "our DFT code", "known_error": "In our tests on over 100 crystals, our DFT code's and VASP's mean charges of an element differed by 0.01 e in the median, and by about 0.3 e at most, in perchlorates, where our DFT code's match a calculation with all the electrons."}, "notes": ["Sites are numbered by element in the order of the structure's list, and are given only where an element's atoms differ by 0.05 e or more.", "A Bader charge is not an oxidation state: in a salt it's usually smaller, and in an alloy it also counts how the atoms share the space.", "Our own script averages the atoms' charges, and gives any maximum of the density on a bond between two like atoms of a non-metal or metalloid to those atoms.", "The values leave out spin–orbit coupling.", "The remaining notes are on the crystal's structure and ground state.", "The gap in r²SCAN is typically 20 to 30% too narrow, by our tests."], "caution": "The crystal's structure or ground state is in some doubt; see the notes after the results.", "values": {"mean_charges_e": {"Sn": 2.79, "P": 3.89, "O": -1.53}, "charges_of_unlike_sites_e": {"O1": -1.5, "O2": -1.51, "O3": -1.49, "O4": -1.48, "O5": -1.59, "O6": -1.6}, "mean_basin_volumes_Å3": {"Sn": 9.3, "P": 2.8, "O": 15.0}}, "structure": {"cell": {"a": 15.477, "b": 7.08, "c": 8.926, "beta": 124.36}, "sites": [["Sn", "4e", 0, 0.2187, 0.25], ["P", "8f", 0.1357, 0.4769, 0.127], ["P", "8f", 0.14, 0.1284, 0.6834], ["O", "8f", 0.0584, 0.0368, 0.6942], ["O", "8f", 0.0632, 0.4821, 0.4298], ["O", "8f", 0.116, 0.3082, 0.2058], ["O", "8f", 0.1284, 0.1289, 0.5038], ["O", "8f", 0.1507, 0.3434, 0.7469], ["O", "8f", 0.2489, 0.4528, 0.165]], "relaxed_in": "r²SCAN", "starting_structure": "a calculated one from the Alexandria database"}, "ground_state": {"method": "r²SCAN", "program": "our DFT code", "energy_above_hull_meV_per_atom": 32, "magnetic_order": "none"}, "notes_on_the_results": {"notes": ["The remaining notes are on the crystal's structure and ground state.", "Another structure of this formula, one from the Materials Project in space group Pbcn, lies 13 meV per atom below the crystal."]}, "run_times": {"this_property": ["Our DFT code, r²SCAN single point with Bader charges (34 atoms, 120 k-points): 52 s on 16 vCPUs (Intel Xeon)."]}}